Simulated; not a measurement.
{"material": "amorphous SiO₂/largely crystalline HfO₂ with an oxide layer of 50% Al and 50% Y", "family": "dipole layers between amorphous silica and largely crystalline hafnia", "design": {"dopant": "Y", "codopant": "Al", "share": 50}, "added_cations_1e14_per_cm2": {"Al": 3.63, "Y": 3.63}, "method": "Learned potentials made this structure. NEP89 quenched the two films, and PET-MAD relaxed them, and then, with every mass set to 25 u, melted the middle of the stack at 5000 K, held it at 3200 K for 4.5 ps, cooled it to 1400 K in 9 ps and then to 100 K, and relaxed it. r²SCAN at 500 eV (PAW, Γ point, dipole correction) then relaxed it for up to 12 steps, towards 0.12 eV/Å. Atoms tagged 0 stayed where the potentials put them, and those tagged 2 moved as one body. The undoped stacks' and crystalline oxides' values were calculated beforehand in the DFT code, with the same PAW files. A threshold shift is the vacuum step of a blank, which is the same stack with a layer of HfO₂, less this stack's.", "check_against_measurements": "This method missed its check: for six elements, differences between mean shifts were 0.32 V off, where 0.25 was allowed and predicting no change gives 0.44. That supports a large change's direction, and not its size. The other quantities are unchecked. Measured with Al alone, in other stacks: +40 mV for each 10¹⁴/cm² (Suarez-Segovia et al., IEEE Electron Device Letters), and +0.12 V for 0.56 nm of its oxide (Zheng et al., IEEE Transactions on Electron Devices, 2022). Measured with Y alone, in other stacks: −0.14 V for 0.1 nm of its oxide, and −0.22 V for 0.7 nm (Zheng et al., IEEE Transactions on Electron Devices, 2022).", "limits": "There is no silicon channel, gate metal or fixed charge, and the layer was put at the interface by hand. The potentials have no explicit long-range electrostatics. PET-MAD's energies favour large dipoles more than r²SCAN's do, so it probably exaggerates differences between layers. The slab's free faces can set its gap. The melt's height is fixed by an assumed volume for each oxide, which the added thickness mostly repeats.", "note": "This is one small glass. Its step scatters from glass to glass by 0.6 to 1.2 V, depending on the layer, so only the mean of many is a prediction. A state's shares are as the DFT code divides it among the atoms, and another division would give other shares.", "zero_of_the_shifts": "The blank only adds HfO₂ to HfO₂, which should shift nothing, yet its vacuum step lies 0.26 ± 0.05 V from that of the stack with no layer, for an unknown cause. So the zero of these shifts is unsure by about that much, and those from the blank were mostly more negative than the measured ones. This layer's mean shift is negative from the blank and positive from the stack with no layer, so the calculation doesn't show which way it moves a threshold.", "threshold_shift_of_all_cells_V": {"mean": -0.181, "standard_error": 0.07, "cells": 128, "mean_from_the_stack_with_no_layer": 0.084}, "r2SCAN": {"vacuum_step_hafnia_less_silica_eV": -1.102, "slab_gap_eV": 4.416, "highest_filled_state_shares": {"Si": 0.0, "O": 0.95, "Hf": 0.03, "Y": 0.01, "Al": 0.01}, "lowest_empty_state_shares": {"Si": 0.0, "O": 0.4, "Hf": 0.59, "Y": 0.01, "Al": 0.0}, "threshold_shift_V": -0.378, "largest_force_left_eV_per_angstrom": 0.109, "dopants": {"Al": {"effective_coordination_number": 4.12, "oxygen_bond_angstrom": 1.788, "share_of_its_oxygens_on_Si": 0.47, "share_of_its_oxygens_on_Hf": 0.47}, "Y": {"effective_coordination_number": 4.98, "oxygen_bond_angstrom": 2.234, "share_of_its_oxygens_on_Si": 0.38, "share_of_its_oxygens_on_Hf": 0.71}}, "Si_O_Si_bridges": 41, "oxygens_on_one_Si": 14, "O_O_bonds": 0}, "structure_from_the_learned_potentials": {"cell_angstrom": [10.5, 10.5, 29.0], "elements": "Si O Si O O O O O O Si O O Si O O O Si O O O Si O O O Si O O O O O Si O Si Si Si Si Si Si O O O O O Si Si O O O Si O O Si O Si Si O O Si O Si O O O O Si O O O O O Si O O Hf O O O O O O O O Hf Hf O Hf O O Hf O O O O O O O O O Hf Hf Hf Hf Hf Hf Hf O Hf O O O O O Hf Hf Hf Hf O O O Hf O O O Hf O O O Hf O O O O O Hf Hf O O O O Hf O Hf O O Y Al O O O Y Y O Al O O O O Al O Y O Al O O", "tags": "00101001100001000111111100000101000011100011011011010110011001000110111021122122111211212121211222121211122111121121221122221122221212211212122111111111111111111111", "positions_angstrom": [[4.132, 8.754, 5.944], [2.688, 8.373, 5.243], [8.28, 9.313, 13.836], [7.721, 10.191, 6.306], [8.961, 8.276, 14.827], [3.812, 10.216, 6.552], [1.936, 1.716, 6.063], [6.704, 1.823, 10.343], [3.511, 8.963, 12.373], [5.612, 3.394, 6.656], [0.353, 2.418, 8.153], [10.269, 0.332, 6.659], [8.254, 7.881, 8.48], [9.429, 2.925, 10.315], [8.756, 3.938, 7.915], [3.432, 5.638, 8.363], [9.342, 2.672, 8.746], [1.221, 10.254, 12.854], [1.961, 6.744, 12.201], [6.19, 4.33, 10.73], [3.341, 7.499, 11.762], [4.206, 2.673, 10.253], [6.002, 4.778, 13.487], [1.303, 6.116, 9.747], [0.407, 1.832, 6.614], [3.043, 1.366, 8.332], [9.001, 9.326, 8.463], [4.945, 4.82, 6.233], [0.233, 7.231, 5.564], [0.451, 4.555, 11.73], [9.237, 6.753, 6.003], [3.358, 7.673, 10.123], [8.638, 3.799, 6.288], [2.546, 6.866, 8.988], [3.883, 5.871, 6.808], [1.753, 7.31, 6.09], [0.811, 6.083, 11.285], [6.929, 4.613, 12.124], [2.915, 0.392, 10.8], [9.83, 2.774, 5.787], [2.514, 5.866, 5.912], [5.71, 3.415, 8.261], [7.75, 3.308, 12.72], [2.733, 10.392, 12.355], [7.04, 8.724, 6.086], [7.752, 5.987, 12.072], [10.284, 1.914, 12.27], [8.46, 1.379, 8.268], [5.732, 3.006, 9.854], [9.102, 0.242, 13.677], [4.424, 7.41, 6.832], [8.461, 7.305, 11.48], [5.634, 8.903, 5.282], [4.376, 5.269, 13.407], [0.339, 3.023, 11.245], [9.16, 6.843, 7.626], [8.917, 5.226, 5.575], [2.946, 1.741, 9.92], [7.911, 7.45, 9.965], [3.354, 1.25, 6.764], [6.888, 8.104, 7.608], [8.2, 8.698, 12.273], [7.098, 3.296, 5.991], [4.581, 2.198, 6.252], [8.854, 0.055, 7.418], [3.356, 1.015, 13.367], [1.154, 2.8, 14.072], [1.863, 7.658, 7.71], [3.978, 5.64, 14.892], [4.48, 6.482, 12.31], [6.076, 7.556, 17.765], [8.114, 7.74, 5.34], [9.188, 1.541, 23.703], [3.199, 0.402, 15.918], [7.997, 5.037, 20.076], [6.379, 1.539, 23.753], [9.189, 5.044, 23.701], [5.226, 8.323, 18.937], [1.449, 3.29, 21.942], [3.944, 8.54, 23.704], [10.439, 8.513, 19.952], [10.259, 7.042, 17.787], [10.119, 1.351, 16.991], [10.483, 10.288, 23.33], [0.635, 4.904, 16.25], [3.896, 3.407, 19.615], [3.939, 1.546, 23.699], [2.679, 5.018, 20.124], [7.816, 1.541, 22.23], [3.872, 9.309, 15.102], [3.98, 6.789, 21.744], [7.924, 3.232, 18.182], [9.195, 8.542, 23.704], [5.237, 5.052, 19.925], [8.323, 0.517, 17.593], [3.936, 5.044, 23.705], [6.378, 5.039, 23.754], [3.974, 3.297, 21.744], [6.715, 4.853, 18.488], [5.233, 6.79, 23.33], [9.233, 6.934, 19.594], [2.568, 5.042, 22.228], [6.551, 1.536, 17.536], [1.295, 5.067, 18.087], [3.943, 6.678, 19.56], [6.699, 3.291, 21.941], [10.486, 6.79, 23.326], [2.891, 3.85, 17.898], [5.721, 0.743, 19.176], [8.492, 1.522, 20.16], [7.257, 5.105, 16.304], [9.225, 3.289, 21.747], [7.663, 3.747, 14.883], [9.298, 3.359, 19.626], [7.816, 5.041, 22.23], [4.073, 10.295, 19.544], [9.228, 10.289, 21.746], [1.129, 5.041, 23.751], [2.49, 6.695, 18.139], [9.11, 10.163, 19.621], [1.129, 1.539, 23.757], [6.385, 8.542, 23.756], [6.702, 10.29, 21.938], [5.228, 3.291, 23.328], [7.946, 8.594, 20.08], [3.092, 1.55, 20.056], [6.704, 6.792, 21.943], [5.236, 10.289, 23.328], [1.452, 10.291, 21.942], [3.979, 10.287, 21.747], [2.902, 8.531, 20.078], [9.229, 6.792, 21.744], [0.174, 10.489, 18.362], [2.571, 8.542, 22.23], [2.565, 1.541, 22.231], [10.424, 5.128, 19.577], [3.445, 2.412, 15.502], [1.455, 6.792, 21.936], [7.538, 6.853, 18.223], [10.479, 3.289, 23.33], [2.957, 10.236, 17.828], [7.82, 8.541, 22.231], [1.136, 8.539, 23.753], [0.939, 0.625, 15.589], [8.987, 6.552, 16.018], [0.074, 3.908, 14.939], [6.317, 2.666, 15.79], [5.159, 6.167, 17.7], [1.642, 2.597, 10.429], [1.382, 8.623, 18.361], [4.439, 4.136, 16.313], [6.759, 9.774, 14.123], [0.327, 0.945, 13.787], [6.366, 8.269, 16.394], [9.275, 5.007, 14.443], [5.291, 0.384, 16.449], [3.572, 3.96, 12.918], [5.598, 9.469, 15.377], [9.336, 2.639, 15.489], [8.174, 1.371, 11.817], [0.175, 2.819, 18.238], [2.912, 2.657, 13.835], [5.387, 3.23, 18.191], [10.033, 7.027, 11.446]]}, "structure_after_r2SCAN": {"cell_angstrom": [10.5, 10.5, 29.0], "elements": "Si O Si O O O O O O Si O O Si O O O Si O O O Si O O O Si O O O O O Si O Si Si Si Si Si Si O O O O O Si Si O O O Si O O Si O Si Si O O Si O Si O O O O Si O O O O O Si O O Hf O O O O O O O O Hf Hf O Hf O O Hf O O O O O O O O O Hf Hf Hf Hf Hf Hf Hf O Hf O O O O O Hf Hf Hf Hf O O O Hf O O O Hf O O O Hf O O O O O Hf Hf O O O O Hf O Hf O O Y Al O O O Y Y O Al O O O O Al O Y O Al O O", "tags": "00101001100001000111111100000101000011100011011011010110011001000110111021122122111211212121211222121211122111121121221122221122221212211212122111111111111111111111", "positions_angstrom": [[4.132, 8.754, 5.944], [2.688, 8.373, 5.243], [8.321, 9.394, 13.827], [7.721, 10.191, 6.306], [8.995, 8.358, 14.822], [3.812, 10.216, 6.552], [1.936, 1.716, 6.063], [6.76, 1.89, 10.351], [3.534, 9.026, 12.345], [5.612, 3.394, 6.656], [0.353, 2.418, 8.153], [10.269, 0.332, 6.659], [8.254, 7.881, 8.48], [9.456, 2.955, 10.309], [8.756, 3.938, 7.915], [3.432, 5.638, 8.363], [9.342, 2.672, 8.746], [1.266, 10.307, 12.894], [1.976, 6.809, 12.191], [6.177, 4.379, 10.728], [3.357, 7.56, 11.745], [4.232, 2.667, 10.258], [6.0, 4.832, 13.487], [1.295, 6.151, 9.754], [0.407, 1.832, 6.614], [3.043, 1.366, 8.332], [9.001, 9.326, 8.463], [4.945, 4.82, 6.233], [0.233, 7.231, 5.564], [0.471, 4.6, 11.732], [9.237, 6.753, 6.003], [3.37, 7.688, 10.103], [8.638, 3.799, 6.288], [2.546, 6.866, 8.988], [3.883, 5.871, 6.808], [1.753, 7.31, 6.09], [0.82, 6.129, 11.295], [6.919, 4.674, 12.118], [2.871, 0.422, 10.778], [9.83, 2.774, 5.787], [2.514, 5.866, 5.912], [5.71, 3.415, 8.261], [7.775, 3.392, 12.711], [2.757, 10.455, 12.347], [7.04, 8.724, 6.086], [7.724, 6.059, 12.087], [10.333, 1.967, 12.266], [8.46, 1.379, 8.268], [5.75, 3.034, 9.857], [9.159, 0.312, 13.681], [4.424, 7.41, 6.832], [8.466, 7.355, 11.492], [5.634, 8.903, 5.282], [4.39, 5.365, 13.412], [0.369, 3.074, 11.231], [9.16, 6.843, 7.626], [8.917, 5.226, 5.575], [2.951, 1.769, 9.908], [7.923, 7.471, 9.973], [3.354, 1.25, 6.764], [6.888, 8.104, 7.608], [8.226, 8.754, 12.275], [7.098, 3.296, 5.991], [4.581, 2.198, 6.252], [8.854, 0.055, 7.418], [3.41, 1.114, 13.296], [1.212, 2.859, 14.066], [1.863, 7.658, 7.71], [4.009, 5.74, 14.9], [4.506, 6.568, 12.312], [6.184, 7.652, 17.748], [8.114, 7.74, 5.34], [9.338, 1.637, 23.695], [3.281, 0.509, 15.923], [8.127, 5.138, 20.063], [6.53, 1.635, 23.746], [9.339, 5.139, 23.693], [5.344, 8.418, 18.928], [1.6, 3.386, 21.934], [4.095, 8.636, 23.696], [10.564, 8.6, 19.946], [10.383, 7.137, 17.778], [10.215, 1.451, 16.997], [10.634, 10.384, 23.322], [0.716, 4.986, 16.24], [4.021, 3.504, 19.597], [4.09, 1.642, 23.691], [2.807, 5.109, 20.112], [7.967, 1.636, 22.223], [3.936, 9.435, 15.074], [4.131, 6.885, 21.737], [8.043, 3.33, 18.176], [9.345, 8.638, 23.696], [5.362, 5.146, 19.913], [8.428, 0.616, 17.576], [4.087, 5.139, 23.697], [6.528, 5.135, 23.747], [4.124, 3.393, 21.737], [6.834, 4.951, 18.481], [5.384, 6.886, 23.322], [9.356, 7.03, 19.58], [2.718, 5.137, 22.221], [6.657, 1.634, 17.519], [1.411, 5.162, 18.072], [4.062, 6.78, 19.549], [6.85, 3.386, 21.933], [10.636, 6.886, 23.318], [3.019, 3.952, 17.877], [5.823, 0.84, 19.151], [8.614, 1.623, 20.149], [7.378, 5.21, 16.292], [9.376, 3.385, 21.739], [7.761, 3.854, 14.87], [9.42, 3.46, 19.619], [7.966, 5.136, 22.222], [4.185, 10.39, 19.545], [9.378, 10.385, 21.738], [1.28, 5.137, 23.744], [2.602, 6.794, 18.138], [9.228, 10.261, 19.618], [1.279, 1.635, 23.75], [6.536, 8.638, 23.748], [6.853, 10.385, 21.93], [5.379, 3.386, 23.32], [8.074, 8.692, 20.071], [3.214, 1.651, 20.052], [6.854, 6.888, 21.936], [5.386, 10.384, 23.321], [1.603, 10.387, 21.934], [4.129, 10.383, 21.739], [3.026, 8.625, 20.068], [9.379, 6.888, 21.736], [0.283, 10.595, 18.369], [2.722, 8.637, 22.222], [2.716, 1.637, 22.223], [10.55, 5.228, 19.56], [3.539, 2.509, 15.465], [1.606, 6.888, 21.928], [7.648, 6.964, 18.209], [10.63, 3.385, 23.322], [3.07, 10.332, 17.828], [7.971, 8.636, 22.224], [1.286, 8.635, 23.745], [1.024, 0.712, 15.596], [9.137, 6.633, 16.001], [0.161, 3.985, 14.926], [6.429, 2.774, 15.782], [5.272, 6.262, 17.689], [1.669, 2.665, 10.401], [1.49, 8.722, 18.352], [4.557, 4.229, 16.285], [6.808, 9.892, 14.099], [0.38, 1.017, 13.796], [6.418, 8.376, 16.374], [9.377, 5.088, 14.413], [5.378, 0.501, 16.423], [3.567, 4.076, 12.91], [5.661, 9.577, 15.361], [9.42, 2.731, 15.486], [8.204, 1.449, 11.843], [0.292, 2.913, 18.235], [2.963, 2.735, 13.81], [5.509, 3.322, 18.178], [10.033, 7.057, 11.475]]}, "run_times": ["melt and quench of 2 cells with the learned potential PET-MAD, 64 runs (164 atoms): 1,967 to 5,320 s each on 4 vCPUs (AMD EPYC, Intel Xeon).", "r²SCAN relaxation, 128 runs (164 atoms): 101 to 835 s each on 16 vCPUs (AMD EPYC, Intel Xeon).", "HSE06 single point, 4 runs (164 atoms): 487 to 615 s each on 16 vCPUs (AMD EPYC)."]}